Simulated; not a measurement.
{"formula": "BaIr2In8", "space_group": "C2/m", "property": "orbital make-up of the electronic states", "method": {"name": "r²SCAN, with Löwdin's projections of the states", "program": "our DFT code", "known_error": "In our tests on 61 crystals, our DFT code and VASP agreed within 0.05 eV on a centre and 1 point on a share nine times in ten, but another choice of orbitals often changes a share by 10 to 60% of itself, and typically moves a centre by 0.1 eV, or by 0.3 for an early metal's d and 0.7 for a metal's p."}, "notes": ["Our DFT code projects the states on free atoms' orbitals, made orthogonal by Löwdin's method, and our own script averages over energy, so counts and shares are approximate.", "A shell's centre is the mean energy of the middle 80% of its filled states, over all its element's atoms, and its marks are the means around their 10% and 90% points. Its count includes its share of the bonds, so a formally empty shell has one too.", "Energies are from the Fermi level, and states are counted down to −12 eV, or −17 for Ba 5p, In 5s and In 5p. A shell may have gaps between its marks, so its centre is a mean and needn't be a level. Weight in a distant band can pull a mark far out, and the centre too.", "Densities of states are of both spins, and are converged to about 5%, except beside narrow peaks and in dips. Those at the Fermi level are averaged over about 0.1 eV, so beside a steep edge they take in its tail.", "The rest of the states lies in shells that aren't named, such as most elements' outer s, or in no orbital, as between the atoms. Most metals' empty p shells aren't projected on, so their neighbours' counts and shares take in part of that weight.", "The empty d shell of Ba is projected on for the shares, and not for the counts.", "The d shell of Ba is wide enough to take in part of the neighbours' states, so its weight at the Fermi level can be too high.", "These states are calculated without spin–orbit coupling, which would split Ba 5p, In 5p and Ir 5d."], "values": {"filled_shells": {"Ba 5p": {"electrons_per_atom": 5.9, "centre_eV": -14.15, "lower_mark_eV": -14.4, "upper_mark_eV": -13.6}, "Ir 5d": {"electrons_per_atom": 8.1, "centre_eV": -2.73, "lower_mark_eV": -4.5, "upper_mark_eV": -1.3}, "In 5s": {"electrons_per_atom": 1.2, "centre_eV": -5.66, "lower_mark_eV": -8.7, "upper_mark_eV": -2.2}, "In 5p": {"electrons_per_atom": 2.0, "centre_eV": -3.31, "lower_mark_eV": -7.7, "upper_mark_eV": -0.7}}, "states_at_the_fermi_level_per_eV_per_atom": 0.31, "mean_states_per_eV_per_atom_in_ranges_from_the_fermi_level": {"−1.5 to 0 eV": 0.43, "−0.3 to 0 eV": 0.33, "0 to 0.3 eV": 0.34, "0 to 1.5 eV": 0.46}, "shares_at_the_fermi_level_percent": {"In 5p": 49, "Ir 5d": 26, "Ba 5d": 12, "In 5s": 8, "the rest": 5}, "states_at_the_fermi_level_per_eV_per_atom_of_its_element": {"Ba 5d": 0.42, "Ir 5d": 0.44, "In 5s": 0.036, "In 5p": 0.21}}, "structure": {"cell": {"a": 9.249, "b": 11.631, "c": 5.26, "beta": 101.52}, "sites": [["Ba", "2a", 0, 0, 0], ["Ir", "4h", 0, 0.2895, 0.5], ["In", "4g", 0, 0.2909, 0], ["In", "4i", 0.3923, 0, 0.2365], ["In", "8j", 0.2207, 0.1298, 0.5915]], "relaxed_in": "r²SCAN", "starting_structure": "a calculated one from the Alexandria database"}, "ground_state": {"method": "r²SCAN", "program": "our DFT code", "energy_above_hull_meV_per_atom": 108, "magnetic_order": "none"}, "notes_on_the_results": {"notes": ["Within 1.5 eV of the Fermi level the density of states, per eV and atom and averaged over about 0.1 eV, is highest (0.61) at −1.25 eV. Within 1.5 eV of the Fermi level it is lowest (0.27) at −0.65 eV.", "The remaining notes are on the crystal's structure and ground state.", "Another structure of this formula, one built by analogy with a form of SrIr₂In₈, in space group Pbam, lies 104 meV per atom below the crystal."]}, "run_times": {"this_property": ["Our DFT code, r²SCAN single point with density of states, 2 runs (11 atoms, 175 k-points, 1,053-point k-mesh for the density of states): 39 to 61 s each on 16 vCPUs (Intel Xeon).", "Of these, the runs added for the analysis of the shells (methods run: r²SCAN) used 10 vCPU-minutes.", "Of these, the runs added for the analysis of the Fermi level (methods run: r²SCAN) used 16 vCPU-minutes.", "A calculation may also rest on runs that weren't added for it."]}}